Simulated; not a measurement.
{"formula": "Rb3Mg2Br7", "space_group": "Cmmm", "property": "relaxed structure and formation energy", "method": {"name": "r²SCAN+rVV10", "program": "dft"}, "notes": ["A learned potential took the relaxation's first steps, and DFT finished it. No distortion of lower symmetry was looked for, except any that an order of spins or orbitals brings, so the crystal may be unstable against one.", "The hull is built from a list of measured and predicted phases of these elements, in the same method. Most of those were relaxed by a learned potential and then loosely by DFT, which in a few left the potential's cell as it was.", "A label such as Rb1 counts that element's sites, in the structure's order.", "The formation energy is relative to bcc Rb, hcp Mg and solid Br₂.", "Our list of phases has no other structure of this formula, so none was compared.", "The gap of a halide in r²SCAN+rVV10 is typically 25 to 35% too narrow, by our tests."], "values": {"formation_energy_eV_per_atom": -1.845, "energy_above_hull_meV_per_atom": 28, "cohesive_energy_eV_per_atom": 3.22, "band_gap_eV": 4.06, "gap_is_direct": false, "least_direct_gap_eV": 4.31, "density_g_per_cm3": 3.86, "volume_Å3_per_atom": 30.99, "magnetic_order": "none", "dimensions_of_bonding": 3, "is_polar": false, "nearest_neighbours_Å": {"Mg–Br": 2.6, "Rb–Br": 3.52}, "neighbours": {"Rb1": "12 Br (4 at 3.66, 4 at 3.73 and 4 at 3.74 Å) [RbBr₁₂ cuboctahedron]", "Rb2": "10 Br at 3.52 to 4.01 Å", "Mg": "6 Br at 2.60 to 2.72 Å [MgBr₆ octahedron]", "Br1, Br2 and Br3": "2 Mg at 2.60 to 2.72 Å (174 to 180° apart) and 4 Rb at 3.52 to 3.74 Å", "Br4": "1 Mg at 2.61 Å and 6 Rb (4 at 3.75 and 2 at 4.01 Å)"}, "lowest_mixture_of_other_formulas": [{"formula": "RbMgBr3", "space_group": "P6_3/mmc", "share_of_atoms": 0.694, "formation_energy_eV_per_atom": -1.848, "structure_is_by_analogy": true}, {"formula": "Rb4MgBr6", "space_group": "R-3c", "share_of_atoms": 0.306, "formation_energy_eV_per_atom": -1.931, "structure_is_from": "Alexandria"}], "energy_above_that_mixture_meV_per_atom": 28}, "structure": {"cell": {"a": 5.362, "b": 26.689, "c": 5.197}, "sites": [["Rb", "2a", 0, 0, 0], ["Rb", "4i", 0, 0.186, 0], ["Mg", "4j", 0, 0.3983, 0.5], ["Br", "2c", 0.5, 0, 0.5], ["Br", "4i", 0, 0.4023, 0], ["Br", "4j", 0, 0.0968, 0.5], ["Br", "4j", 0, 0.3006, 0.5]], "relaxed_in": "r²SCAN+rVV10", "before_relaxation": {"source": "a calculated one from the Alexandria database", "space_group": "Cmmm", "cell": {"a": 5.443, "b": 28.104, "c": 5.332}, "sites": [["Rb", "2a", 0, 0, 0], ["Rb", "4i", 0, 0.1783, 0], ["Mg", "4j", 0, 0.4013, 0.5], ["Br", "2c", 0.5, 0, 0.5], ["Br", "4i", 0, 0.4058, 0], ["Br", "4j", 0, 0.0937, 0.5], ["Br", "4j", 0, 0.3079, 0.5]]}}, "notes_on_the_results": {"notes": ["Through its 6 Br, Mg shares corners with 5 Mg (Mg–Br–Mg 174 to 180°). That count leaves out Rb.", "The crystal's strongest bonds, judged by their lengths, formed layers before its relaxation, and now form a three-dimensional network. A bond that joins them, Rb–Br, has shortened from 4.51 to 4.01 Å.", "No moments survive from a start with parallel spins.", "The band gap is indirect, from a point near k = (0.43, 0, 0.34) to Γ. The least direct gap lies at Γ. Here k is in the reciprocal axes of the conventional cell."], "on_the_method": {"known_error": "On compounds with a large volume per atom in our tests, it missed measured formation enthalpies by 0.06 eV per atom and volumes by 1.7% on average. Its competing phases and elements may have used any of our builds. Put on one zero, their energies agreed within 0.13 meV per atom in nine of ten, but about one magnetic run in fifty ended in another state."}}, "run_times": {"relaxation_and_ground_state": ["The learned potential PET-MAD, first guess at the structure, which DFT may not use (12 atoms): 10 s on 4 vCPUs (AMD EPYC).", "r²SCAN+rVV10 single point, 2 runs (12 atoms): 14 s (100 k-points) and 21 s (36 k-points, spin-polarised) on 4 vCPUs (Intel Xeon).", "r²SCAN+rVV10 relaxation (12 atoms, 36 k-points, 6 steps): 9 s on 16 vCPUs (Intel Xeon).", "r²SCAN+rVV10 single point with band energies, 3 runs (12 atoms, 36 k-points): from 10 s (bands at 33 k-points) to 11 s (bands at 46 k-points) on 16 vCPUs (Intel Xeon), summing to 31 s.", "Together these used 14 vCPU-minutes."]}}